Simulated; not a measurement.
{"material": "amorphous SiO₂/largely crystalline HfO₂ with an oxide layer of 75% La and 25% Li", "family": "dipole layers between amorphous silica and largely crystalline hafnia", "design": {"dopant": "La", "codopant": "Li", "share": 25}, "added_cations_1e14_per_cm2": {"La": 5.44, "Li": 1.81}, "method": "Learned potentials made this structure. NEP89 quenched the two films, and PET-MAD relaxed them, and then, with every mass set to 25 u, melted the middle of the stack at 5000 K, held it at 3200 K for 4.5 ps, cooled it to 1400 K in 9 ps and then to 100 K, and relaxed it. r²SCAN at 500 eV (PAW, Γ point, dipole correction) then relaxed it for up to 12 steps, towards 0.12 eV/Å. Atoms tagged 0 stayed where the potentials put them, and those tagged 2 moved as one body. The undoped stacks' and crystalline oxides' values were calculated beforehand in the DFT code, with the same PAW files. A threshold shift is the vacuum step of a blank, which is the same stack with a layer of HfO₂, less this stack's.", "check_against_measurements": "This method missed its check: for six elements, differences between mean shifts were 0.32 V off, where 0.25 was allowed and predicting no change gives 0.44. That supports a large change's direction, and not its size. The other quantities are unchecked. No measured shift was compared for Li.", "limits": "There is no silicon channel, gate metal or fixed charge, and the layer was put at the interface by hand. The potentials have no explicit long-range electrostatics. PET-MAD's energies favour large dipoles more than r²SCAN's do, so it probably exaggerates differences between layers. The slab's free faces can set its gap. The melt's height is fixed by an assumed volume for each oxide, which the added thickness mostly repeats.", "note": "This is one small glass. Its step scatters from glass to glass by 0.6 to 1.2 V, depending on the layer, so only the mean of many is a prediction. A state's shares are as the DFT code divides it among the atoms, and another division would give other shares.", "zero_of_the_shifts": "The blank only adds HfO₂ to HfO₂, which should shift nothing, yet its vacuum step lies 0.26 ± 0.05 V from that of the stack with no layer, for an unknown cause. So the zero of these shifts is unsure by about that much, and those from the blank were mostly more negative than the measured ones.", "threshold_shift_of_all_cells_V": {"mean": -0.738, "standard_error": 0.068, "cells": 127, "mean_from_the_stack_with_no_layer": -0.471}, "r2SCAN": {"vacuum_step_hafnia_less_silica_eV": 0.106, "slab_gap_eV": 3.722, "highest_filled_state_shares": {"O": 0.95, "Si": 0.01, "Hf": 0.04, "Li": 0.0, "La": 0.01}, "lowest_empty_state_shares": {"O": 0.63, "Si": 0.33, "Hf": 0.0, "Li": 0.01, "La": 0.04}, "threshold_shift_V": -1.724, "largest_force_left_eV_per_angstrom": 0.072, "dopants": {"La": {"effective_coordination_number": 5.47, "oxygen_bond_angstrom": 2.434, "share_of_its_oxygens_on_Si": 0.65, "share_of_its_oxygens_on_Hf": 0.55}, "Li": {"effective_coordination_number": 3.34, "oxygen_bond_angstrom": 2.09, "share_of_its_oxygens_on_Si": 0.71, "share_of_its_oxygens_on_Hf": 0.29}}, "Si_O_Si_bridges": 38, "oxygens_on_one_Si": 20, "O_O_bonds": 0}, "structure_from_the_learned_potentials": {"cell_angstrom": [10.5, 10.5, 29.0], "elements": "O O O O O O Si Si O Si Si O Si Si O O O Si O O O O O Si O Si O O O O O O Si O O Si Si Si O Si O O O O Si O O O Si O O Si Si Si O Si O O O Si O Si O O O Si O O O Si O O O Hf O Hf O O Hf O O O O O Hf Hf O O O O O O Hf O Hf O O O O Hf O O O O O O Hf Hf Hf Hf O O Hf O O O Hf Hf O O O Hf O O O Hf Hf Hf O Hf O O O Hf Hf O O Hf O O O O O Hf Li O La La La Li La O O O O O O La La O O O", "tags": "010010110101110000001111100001100101110110010101000011100010001111111111211221122212122212112112111122211112121122222122212122222121121112112111111111111111111111", "positions_angstrom": [[6.141, 8.973, 7.361], [10.472, 5.847, 11.358], [9.391, 1.949, 9.121], [10.166, 5.298, 6.315], [1.142, 7.822, 9.907], [6.963, 2.756, 8.473], [7.129, 3.25, 10.038], [8.846, 2.612, 14.523], [1.742, 6.793, 5.543], [5.503, 7.458, 12.222], [8.683, 5.002, 6.921], [8.895, 0.311, 11.151], [9.758, 3.541, 9.45], [7.044, 0.264, 14.562], [5.403, 3.307, 6.515], [3.148, 7.397, 7.719], [1.824, 9.548, 8.044], [3.17, 6.574, 6.315], [3.683, 3.306, 8.493], [4.172, 9.455, 9.11], [6.911, 0.389, 12.916], [8.878, 4.17, 14.602], [10.412, 8.296, 12.306], [2.573, 3.603, 9.756], [6.92, 6.945, 12.646], [0.199, 6.823, 6.065], [8.494, 9.266, 6.637], [4.538, 7.1, 5.586], [6.724, 8.22, 5.065], [2.809, 2.493, 10.931], [0.02, 9.008, 16.648], [7.877, 6.436, 6.699], [0.592, 8.653, 8.631], [3.304, 5.004, 10.202], [10.077, 9.801, 9.114], [9.064, 0.42, 9.555], [0.726, 7.241, 11.421], [7.877, 5.396, 17.136], [7.638, 0.006, 8.875], [3.252, 3.263, 15.115], [6.858, 5.376, 15.874], [3.407, 5.007, 6.566], [8.854, 4.558, 8.494], [2.27, 7.106, 12.043], [5.357, 8.448, 6.004], [4.311, 4.452, 15.282], [4.016, 9.436, 6.346], [6.845, 1.904, 10.944], [8.147, 7.855, 5.855], [7.968, 3.675, 6.235], [6.979, 1.038, 6.528], [7.304, 10.127, 7.348], [2.42, 1.938, 12.525], [4.914, 5.343, 9.999], [9.55, 7.276, 14.848], [4.506, 4.257, 7.482], [0.11, 7.644, 7.467], [5.345, 5.358, 8.395], [4.437, 7.129, 13.455], [3.329, 9.028, 7.794], [9.567, 7.525, 5.087], [6.842, 2.643, 6.863], [8.605, 3.703, 10.646], [3.337, 10.489, 20.241], [5.226, 8.984, 11.837], [7.921, 1.248, 12.021], [5.965, 4.242, 10.569], [3.694, 0.942, 12.816], [5.022, 6.73, 10.775], [2.797, 7.469, 13.565], [2.587, 9.088, 13.7], [9.069, 6.473, 17.413], [10.315, 3.594, 23.933], [3.643, 10.452, 14.854], [0.028, 0.258, 20.26], [10.313, 10.284, 22.407], [5.064, 9.166, 22.12], [6.792, 7.663, 20.13], [5.146, 1.246, 19.806], [5.063, 6.444, 21.921], [5.064, 3.914, 22.111], [6.812, 3.595, 23.93], [3.217, 5.391, 20.187], [8.563, 9.17, 22.114], [5.273, 6.06, 19.666], [6.813, 5.033, 22.401], [10.316, 6.4, 23.872], [10.311, 1.151, 23.884], [6.884, 6.039, 18.292], [1.562, 9.164, 22.116], [1.009, 2.84, 18.72], [1.824, 0.607, 15.432], [1.563, 7.692, 23.504], [6.405, 2.408, 18.85], [2.709, 4.185, 18.402], [8.564, 3.919, 22.118], [8.27, 3.879, 17.558], [2.314, 6.703, 14.86], [9.989, 7.797, 19.793], [6.488, 9.006, 18.662], [5.071, 1.193, 21.923], [8.563, 6.447, 21.918], [3.31, 8.84, 23.935], [6.9, 5.002, 20.393], [1.558, 5.733, 18.096], [5.039, 10.481, 18.216], [3.311, 9.338, 18.231], [1.563, 2.445, 23.509], [10.396, 9.524, 18.597], [5.063, 7.694, 23.507], [3.544, 9.006, 16.322], [8.424, 9.178, 18.248], [10.316, 5.031, 22.401], [3.314, 6.398, 23.876], [1.568, 6.442, 21.918], [10.312, 8.842, 23.931], [3.313, 10.279, 22.406], [8.642, 8.298, 16.259], [6.813, 6.401, 23.875], [6.814, 8.843, 23.933], [8.564, 1.199, 21.923], [1.789, 1.365, 19.88], [1.565, 3.912, 22.114], [1.737, 8.386, 19.015], [3.315, 3.592, 23.932], [3.314, 5.03, 22.402], [8.563, 7.697, 23.503], [5.065, 2.447, 23.505], [3.316, 1.15, 23.876], [8.424, 6.481, 19.776], [1.56, 1.192, 21.926], [6.696, 10.469, 20.232], [6.617, 8.236, 16.715], [6.814, 10.285, 22.408], [1.197, 6.611, 19.816], [3.49, 2.547, 19.524], [4.615, 7.784, 18.676], [8.564, 2.446, 23.51], [7.422, 1.835, 15.065], [9.724, 1.021, 17.858], [6.818, 1.152, 23.884], [2.198, 3.332, 16.423], [1.782, 0.328, 18.103], [0.801, 1.705, 16.783], [0.742, 6.881, 15.941], [2.522, 3.138, 13.649], [8.92, 5.989, 13.142], [5.977, 3.175, 16.615], [8.68, 2.37, 19.4], [3.24, 7.671, 10.335], [4.813, 6.709, 16.04], [8.813, 2.183, 12.931], [4.159, 1.933, 15.448], [8.329, 9.86, 14.889], [10.154, 5.247, 20.254], [5.642, 10.26, 15.052], [4.557, 4.906, 17.98], [0.235, 9.981, 13.898], [4.82, 0.308, 10.84], [1.054, 1.155, 12.483], [10.068, 1.837, 15.2], [0.92, 3.694, 9.453]]}, "structure_after_r2SCAN": {"cell_angstrom": [10.5, 10.5, 29.0], "elements": "O O O O O O Si Si O Si Si O Si Si O O O Si O O O O O Si O Si O O O O O O Si O O Si Si Si O Si O O O O Si O O O Si O O Si Si Si O Si O O O Si O Si O O O Si O O O Si O O O Hf O Hf O O Hf O O O O O Hf Hf O O O O O O Hf O Hf O O O O Hf O O O O O O Hf Hf Hf Hf O O Hf O O O Hf Hf O O O Hf O O O Hf Hf Hf O Hf O O O Hf Hf O O Hf O O O O O Hf Li O La La La Li La O O O O O O La La O O O", "tags": "010010110101110000001111100001100101110110010101000011100010001111111111211221122212122212112112111122211112121122222122212122222121121112112111111111111111111111", "positions_angstrom": [[6.141, 8.973, 7.361], [10.468, 5.784, 11.263], [9.391, 1.949, 9.121], [10.166, 5.298, 6.315], [1.157, 7.803, 9.878], [6.963, 2.756, 8.473], [7.114, 3.247, 10.034], [8.773, 2.61, 14.461], [1.742, 6.793, 5.543], [5.479, 7.464, 12.2], [8.683, 5.002, 6.921], [8.854, 0.273, 11.145], [9.752, 3.547, 9.462], [6.96, 0.276, 14.511], [5.403, 3.307, 6.515], [3.148, 7.397, 7.719], [1.824, 9.548, 8.044], [3.17, 6.574, 6.315], [3.683, 3.306, 8.493], [4.172, 9.455, 9.11], [6.823, 0.384, 12.862], [8.829, 4.166, 14.525], [10.4, 8.213, 12.251], [2.558, 3.599, 9.744], [6.924, 6.996, 12.571], [0.199, 6.823, 6.065], [8.494, 9.266, 6.637], [4.538, 7.1, 5.586], [6.724, 8.22, 5.065], [2.766, 2.483, 10.91], [-0.086, 8.995, 16.574], [7.877, 6.436, 6.699], [0.592, 8.653, 8.631], [3.289, 4.996, 10.191], [10.077, 9.801, 9.114], [9.062, 0.418, 9.559], [0.73, 7.175, 11.365], [7.755, 5.371, 17.041], [7.638, 0.006, 8.875], [3.13, 3.262, 15.051], [6.756, 5.344, 15.769], [3.407, 5.007, 6.566], [8.854, 4.558, 8.494], [2.264, 7.052, 11.995], [5.357, 8.448, 6.004], [4.197, 4.444, 15.181], [4.016, 9.436, 6.346], [6.822, 1.884, 10.897], [8.147, 7.855, 5.855], [7.968, 3.675, 6.235], [6.979, 1.038, 6.528], [7.304, 10.127, 7.348], [2.324, 1.919, 12.484], [4.897, 5.334, 9.997], [9.474, 7.296, 14.774], [4.506, 4.257, 7.482], [0.11, 7.644, 7.467], [5.345, 5.358, 8.395], [4.416, 7.118, 13.426], [3.329, 9.028, 7.794], [9.567, 7.525, 5.087], [6.842, 2.643, 6.863], [8.582, 3.706, 10.641], [3.204, 10.47, 20.156], [5.15, 8.979, 11.815], [7.867, 1.218, 11.987], [5.943, 4.228, 10.566], [3.608, 0.948, 12.806], [5.002, 6.726, 10.758], [2.774, 7.454, 13.512], [2.553, 9.072, 13.613], [8.927, 6.464, 17.337], [10.173, 3.587, 23.846], [3.548, 10.447, 14.818], [-0.117, 0.259, 20.167], [10.171, 10.277, 22.32], [4.921, 9.159, 22.033], [6.665, 7.637, 20.015], [5.01, 1.233, 19.72], [4.921, 6.437, 21.834], [4.922, 3.908, 22.024], [6.669, 3.588, 23.843], [3.066, 5.371, 20.099], [8.421, 9.162, 22.027], [5.134, 6.034, 19.573], [6.671, 5.026, 22.314], [10.174, 6.393, 23.785], [10.169, 1.144, 23.797], [6.73, 5.98, 18.187], [1.42, 9.158, 22.028], [0.874, 2.821, 18.646], [1.723, 0.575, 15.368], [1.42, 7.685, 23.417], [6.274, 2.383, 18.76], [2.556, 4.17, 18.338], [8.422, 3.912, 22.031], [8.163, 3.862, 17.469], [2.251, 6.707, 14.802], [9.844, 7.772, 19.688], [6.364, 8.999, 18.575], [4.929, 1.186, 21.836], [8.421, 6.44, 21.831], [3.168, 8.833, 23.847], [6.756, 4.989, 20.307], [1.419, 5.728, 18.006], [4.901, 10.466, 18.137], [3.181, 9.316, 18.164], [1.421, 2.438, 23.422], [10.268, 9.505, 18.521], [4.92, 7.686, 23.42], [3.432, 8.991, 16.257], [8.294, 9.192, 18.157], [10.173, 5.024, 22.314], [3.172, 6.391, 23.789], [1.426, 6.435, 21.831], [10.169, 8.835, 23.844], [3.171, 10.272, 22.319], [8.526, 8.284, 16.188], [6.67, 6.394, 23.788], [6.672, 8.836, 23.846], [8.422, 1.192, 21.836], [1.663, 1.346, 19.801], [1.423, 3.905, 22.027], [1.609, 8.368, 18.957], [3.172, 3.585, 23.844], [3.172, 5.023, 22.314], [8.42, 7.69, 23.416], [4.923, 2.44, 23.418], [3.174, 1.143, 23.788], [8.288, 6.441, 19.679], [1.417, 1.185, 21.839], [6.559, 10.459, 20.149], [6.508, 8.216, 16.637], [6.671, 10.278, 22.321], [1.051, 6.598, 19.731], [3.355, 2.53, 19.448], [4.485, 7.755, 18.581], [8.422, 2.439, 23.423], [7.342, 1.847, 14.994], [9.601, 1.009, 17.761], [6.676, 1.145, 23.796], [2.076, 3.328, 16.351], [1.658, 0.309, 18.023], [0.69, 1.694, 16.717], [0.681, 6.878, 15.914], [2.387, 3.13, 13.592], [8.903, 5.983, 13.074], [5.848, 3.17, 16.549], [8.56, 2.326, 19.326], [3.262, 7.702, 10.345], [4.697, 6.681, 16.024], [8.748, 2.17, 12.876], [4.03, 1.931, 15.401], [8.237, 9.858, 14.823], [10.011, 5.226, 20.165], [5.559, 10.303, 15.026], [4.403, 4.874, 17.888], [0.154, 9.919, 13.868], [4.762, 0.333, 10.87], [0.98, 1.102, 12.408], [9.987, 1.818, 15.122], [0.91, 3.691, 9.42]]}, "run_times": ["melt and quench of 2 cells with the learned potential PET-MAD, 64 runs (162 atoms): 2,010 to 5,324 s each on 4 vCPUs (AMD EPYC, Intel Xeon).", "r²SCAN relaxation, 127 runs (162 atoms): 122 to 1,111 s each on 16 vCPUs (AMD EPYC, Intel Xeon).", "HSE06 single point, 4 runs (162 atoms): 418 to 564 s each on 16 vCPUs (AMD EPYC)."]}